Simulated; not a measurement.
{"formula": "Cd2P6O17", "space_group": "P2_1/c", "property": "point defect", "of": {"defect": "F on O's site", "site": ["O", "4e", 0.2654, 0.0113, 0.3423]}, "method": {"name": "DD-RSH-CAM supercell at one k-point, with the atoms held where r²SCAN left them after a search in PBEsol, and corrected for its size", "program": "VASP 6.6.1, with our DFT code for the band gap and the permittivities, and pydefect 0.10.1 for the correction", "known_error": "Seventeen donors' levels were 0.19 eV from measured ones on average, but the six deeper than 0.1 eV were 0.4 off and the worst 1.7."}, "notes": ["Only the nearest neighbours are listed, so longer bonds may be left out.", "In our tests on nine oxides of Zn, Cd or main-group metals, DD-RSH-CAM's gap was always wider than the measured one, by 0.7 eV on average. So this gap may be too wide, and levels may lie nearer one edge or both than is given.", "The remaining notes are on the crystal's structure and ground state.", "The gap in r²SCAN is typically 20 to 30% too narrow, by our tests."], "caution": "Some of these results are doubtful; see the notes after them.", "structure": {"cell": {"a": 5.518, "b": 18.145, "c": 7.64, "beta": 111.66}, "sites": [["Cd", "4e", 0.4042, 0.0722, 0.6421], ["P", "4e", 0.0064, 0.0299, 0.1948], ["P", "4e", 0.2123, 0.6773, 0.0269], ["P", "4e", 0.2354, 0.6689, 0.4216], ["O", "2a", 0, 0, 0], ["O", "4e", 0.0115, 0.1178, 0.1578], ["O", "4e", 0.0136, 0.1275, 0.5345], ["O", "4e", 0.1019, 0.7402, 0.4605], ["O", "4e", 0.2392, 0.5117, 0.279], ["O", "4e", 0.2654, 0.0113, 0.3423], ["O", "4e", 0.3228, 0.6875, 0.2538], ["O", "4e", 0.442, 0.6651, 0.9751], ["O", "4e", 0.4503, 0.6396, 0.5841]], "relaxed_in": "r²SCAN", "starting_structure": "a measured one from the Crystallography Open Database"}, "values": {"host_band_gap_eV": 9.56, "stable_charges": [1, -1], "transition_levels": [{"charges": "+1/-1", "above_valence_band_eV": 6.52, "below_conduction_band_eV": 3.04}]}, "ground_state": {"method": "r²SCAN", "program": "our DFT code", "energy_above_hull_meV_per_atom": 2, "magnetic_order": "none"}, "notes_on_the_results": {"notes": ["By its imaginary polar vibration the perfect crystal would distort at 0 K, and these numbers are for the undistorted form.", "Charges from +1 to −1 were calculated, in a supercell of 150 atoms whose images lie 10.9 Å apart. There, at one mean-value k-point, away from Γ, VASP relaxed 13 defect structures with PBEsol, and then, with r²SCAN, the best at each charge that the defect held. A relaxation stops, often at its first step in the second functional, once it is predicted to gain under 4 meV more in the first or 8 meV in the second, and that gain is counted. One that runs out of steps may have up to 50 meV left. The size correction (after Kumagai and Oba) uses a static permittivity taken as 4.6 to 8.6 by axis. In our DFT code's perturbation theory with r²SCAN a polar vibration is imaginary, at 31i cm⁻¹, so the crystal has no static permittivity of its own, and that vibration is taken as real and very soft. Of three sites it is on the one that is lowest at a charge of +1, by 0.01 and 1.16 eV in PBEsol. Its other charges were started only there, and on another site its levels may differ. Of the nine sites that O has, only three were calculated.", "VASP then ran DD-RSH-CAM on three of the defect's structures and on the perfect cell, with the atoms held. Those are the states that were stable in r²SCAN or might become so, and the hybrid hasn't tested any other charge. The valence-band top is the perfect cell's highest level, moved by r²SCAN's step from its k-point to the true top, and the gap of 9.6 eV is DD-RSH-CAM's by our DFT code. DD-RSH-CAM's share of exact exchange falls from 100% at short range to 41% at long range, which is the inverse of the crystal's electronic permittivity, and is half way between at 0.4 Å.", "As the Fermi level rises through the gap, the defect's charge goes from +1 to −1. (+1/−1) lies 6.52 eV above the valence-band top and 3.04 eV below the conduction-band bottom. It takes more than one electron at once (negative U), and there the charge 0 lies 1.39 eV higher.", "Counting from the valence-band top, the study from r²SCAN's energies, in HSE06's gap of 6.4 eV, has (+1/−1) at 4.18 eV. That puts (+1/−1) 2.27 eV below HSE06's conduction-band bottom.", "At a charge of +1, it has 1 P at 1.55 Å, where O had 1 P at 1.50 Å. At a charge of −1, it has 2 Cd at 2.15 to 2.18 Å, where O had 1 P at 1.50 Å and 1 Cd at 2.34 Å (of which 1 P is now 3.31 Å away), and lies 0.3 Å off the site, and one P atom has moved 1.6 Å away from the defect's site.", "At a charge of +1, DD-RSH-CAM leaves a force of 1.6 eV/Å, net of any in the perfect cell, on an atom, so that state might gain up to some tenths of an eV by relaxing."]}, "run_times": {"this_property": ["Our DFT code, r²SCAN DFPT permittivity and Born charges with their ground state (50 atoms, 16 k-points, further k-points of its own for the field's response): 37 s on 16 vCPUs (AMD EPYC).", "Our DFT code, RPA@r²SCAN dielectric matrix at one q-point with its ground state (50 atoms, 2 k-points, 2,966 empty bands, 100 eV screening cutoff): 4.0 min on 16 vCPUs (AMD EPYC).", "Our DFT code, DD-RSH-CAM single point (50 atoms, 10 k-points): 2.2 min on 32 vCPUs (Intel Xeon).", "Our DFT code, DD-RSH-CAM's screened stand-in single point with band energies (50 atoms, 10 k-points, bands at 3 k-points): 4.1 min on 32 vCPUs (Intel Xeon).", "Our DFT code, r²SCAN single point (50 atoms, 16 k-points): 8 s on 16 vCPUs (AMD EPYC).", "Our DFT code, HSE06 single point with band energies (50 atoms, 10 k-points, bands at 3 k-points): 4.5 min on 32 vCPUs (Intel Xeon).", "Our DFT code, r²SCAN single point with band energies (50 atoms, 24 k-points, bands at 4 k-points): 15 s on 16 vCPUs (AMD EPYC).", "Our DFT code, r²SCAN DFPT Γ-point phonons, permittivity and Born charges with their ground state (50 atoms, 16 k-points, further k-points of its own for the field's response): 6.1 min on 16 vCPUs (Intel Xeon).", "pydefect, finite-size charge corrections, 14 runs: 2 to 5 s each on 4 vCPUs (AMD EPYC), summing to 48 s.", "Its runs, timed or not, include those on the perfect crystal, and the semilocal search for the defect's structures."]}}